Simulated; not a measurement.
{"formula": "Pb6Se5", "space_group": "C2/m", "property": "surface energy and work function", "of": {"face": "(1 3 1)", "termination": "Pb, with Pb4Se5 at 0.17 Å beneath it as cut"}, "method": {"name": "r²SCAN+rVV10 on a slab", "program": "dft", "known_error": "In our r²SCAN tests, work functions were 0.2 eV too low on average and up to 0.7 (37 faces of 16 crystals), and five elements' mean surface energies within 21% of measurement; compounds' are untested."}, "notes": ["The surface stress is rough: in our test on one face of a metal, it went from 0.8 to 1.9 N/m with the mesh and the thickness.", "The cut breaks 9.2 Pb–Se (3.02 to 3.10 Å) bonds per nm², for the two new faces together.", "The slab is bare and stoichiometric. A learned potential (PET-OMat) chose its cut and starting positions, from which r²SCAN+rVV10 relaxed it. A reconstruction may have been missed, and no other thickness was tried.", "The values leave out spin–orbit coupling."], "caution": "Some of these results are doubtful; see the notes after them.", "structure": {"cell": {"a": 7.348, "b": 12.75, "c": 7.431, "beta": 109.3}, "sites": [["Pb", "4i", 0.2624, 0, 0.7514], ["Pb", "8j", 0.2341, 0.3424, 0.736], ["Se", "2a", 0, 0, 0], ["Se", "4g", 0, 0.3239, 0], ["Se", "4h", 0, 0.1653, 0.5]], "relaxed_in": "r²SCAN+rVV10", "starting_structure": "a calculated one from the Alexandria database", "slab": {"atoms": 44, "thickness_A": 12.1, "surface_cell": {"a": 9.56, "b": 12.05, "gamma": 108.9}}}, "values": {"surface_energy_J_per_m2": 0.29, "work_function_eV": null, "tensile_surface_stress_averaged_over_directions_N_per_m": -0.4, "outer_atoms_move_out_from_slab_middle_A": {"Pb": -0.18}}, "ground_state": {"method": "r²SCAN+rVV10", "program": "dft", "energy_above_hull_meV_per_atom": 110, "magnetic_order": "none"}, "notes_on_the_results": {"notes": ["The crystal has next to no gap, but the slab has one of 0.30 eV, and its Fermi level is taken at the middle of that. So its levels are unreliable, and aren't given as values.", "The atoms of so soft a crystal can stay where the learned potential left them, with forces under the limit, so the outer atoms' moves are unsure.", "The remaining notes are on the crystal's structure and ground state.", "Spin–orbit coupling takes the ground state's density of states at the Fermi level from 0.08 to 0.15 per eV per atom."]}, "run_times": {"this_property": ["The learned potential PET-OMat, first guess at the structure, which DFT may not use (11 atoms): 7 s on 4 vCPUs (AMD EPYC).", "The learned potential PET-OMat, screening and relaxations of candidate slabs, 3 runs (at most 112 atoms): from 78 s (1 face) to 4.7 min (17 faces) on 16 vCPUs (AMD EPYC), summing to 7.4 min.", "r²SCAN+rVV10 relaxation in a fixed cell, 3 runs (44 atoms, cell with vacuum): from 2.2 min (15 k-points, 7 steps) to 2.9 min (15 k-points, 14 steps) on 16 vCPUs, summing to 7.6 min.", "r²SCAN+rVV10 single point, 5 runs: from 56 s (44 atoms, 35 k-points, cell with vacuum) to 2.8 min (22 atoms, 385 k-points) on 16 vCPUs, summing to 8.5 min.", "r²SCAN+rVV10 single point (11 atoms, 660 k-points): 4.7 min on 4 vCPUs (AMD EPYC 7R13).", "r²SCAN+rVV10 single point with band energies, 3 runs (44 atoms, cell with vacuum): from 86 s (35 k-points, bands at 14 k-points) to 3.2 min (30 k-points, bands at 14 k-points) on 16 vCPUs, summing to 7.5 min.", "Together these used 8.6 vCPU-hours.", "These runs were for 3 cuts of its faces together."]}}